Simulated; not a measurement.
{"formula": "Cs2Pb2Te2Se", "space_group": "C2/m", "property": "refractive index and optical absorption", "method": {"name": "r²SCAN with spin–orbit coupling, by independent particles, with the shift that would give HSE06's gap without the coupling, and without excitons, local fields or phonons", "program": "dft", "known_error": "In our tests it missed 15 measured gaps of compounds of Tl, Pb or Bi by 0.4 eV on average, mostly too low, and eight refractive indices were 4% too high."}, "notes": ["Each transition is smeared by 0.1 eV, which limits how well an onset is placed.", "The remaining notes are on the crystal's structure and ground state.", "Without spin–orbit coupling, the gap in r²SCAN+rVV10 of a compound of Pb, Bi or Po can be far wider than the real one, as it is in PbTe and Bi₂Te₃.", "With spin–orbit coupling a gap in r²SCAN+rVV10 is usually too narrow, so it needn't be nearer the real one than the gap without."], "values": {"refractive_index_at_long_wavelengths": 2.92, "electronic_permittivity": 8.5, "refractive_index_at_589_nm": 3.18, "refractive_index_at_589_nm_by_polarisation": {"perpendicular to the bc plane": 2.78, "along c": 3.03, "along b": 3.66}, "birefringence_at_long_wavelengths": 0.554, "birefringence_at_589_nm": 0.881, "abbe_number": null, "onset_of_direct_absorption_at_1_per_μm_eV": 1.14, "onset_above_band_gap_eV": 0.35, "onset_of_direct_absorption_at_10_per_μm_eV": 1.34, "direct_absorption_at_589_nm_per_μm": 15, "efficiency_of_an_ideal_solar_cell_0.5_μm_thick_by_direct_absorption_percent": 19.4}, "structure": {"cell": {"a": 15.085, "b": 5.712, "c": 8.272, "beta": 121.92}, "sites": [["Cs", "4i", 0.45, 0, 0.6924], ["Pb", "4i", 0.2084, 0, 0.1061], ["Te", "4i", 0.1863, 0, 0.7163], ["Se", "2a", 0, 0, 0]], "relaxed_in": "r²SCAN+rVV10", "starting_structure": "a calculated one from the Alexandria database"}, "ground_state": {"method": "r²SCAN+rVV10", "program": "dft", "energy_above_hull_meV_per_atom": 55, "magnetic_order": "none"}, "notes_on_the_results": {"notes": ["Every transition is moved up by 0.20 eV, which without the coupling would make the least direct gap 1.49 eV, as in HSE06. The coupling narrows r²SCAN's least direct gap by 0.36 eV, to 0.94 eV, which the shift makes 1.14 eV. It narrows r²SCAN's band gap by 0.23 eV, and the same change turns the 1.01 eV in HSE06 into 0.78 eV.", "The polarisations' onsets lie close together: their spread, from where one reaches 1 per μm to where all do, is 0.06 eV.", "Up to 8 eV, the mean ε₂, smoothed by 0.1 eV, has peaks of 5.2 at 1.5 eV, 7.3 at 2.4 eV and 9.0 at 4.1 eV.", "Light of 589 nm lies above the direct gap, so the index there is the real part of a complex one, which we haven't tested and which can change fast with the wavelength. The mean index doesn't rise from 656 nm to 486, where it is 3.02 and 2.73, so it has no Abbe number.", "Sunlight (AM1.5G) offers 55.7 mA/cm² above the band gap of 0.78 eV, of which a film 500 nm thick on a mirror, with no reflection at its front, absorbs 42.8 by direct transitions. With only the radiative loss of a perfect absorber with that gap, a film's efficiency would be 19.4%.", "Without the coupling, by the same functional and shift, absorption would reach 1 per μm at 1.52 eV, which is 0.51 eV above its band gap of 1.01 eV; the spread between polarisations would be 0.25 eV; at 589 nm the absorption would be 11 per μm and the index 3.36; a film's efficiency would be 18.1%."]}, "run_times": {"this_property": ["r²SCAN single point, 2 runs (7 atoms): 6 s (36 k-points) and 10 s (135 k-points) on 4 vCPUs (AMD EPYC).", "r²SCAN single point with band energies (7 atoms, 72 k-points, bands at 134 k-points): 10 s on 16 vCPUs (Intel Xeon).", "r²SCAN single point with band energies, 2 runs (7 atoms, 72 k-points): 7 s (bands at 11 k-points) and 18 s (bands at 35 k-points) on 4 vCPUs.", "HSE06 single point with band energies (7 atoms, 60 k-points, bands at 8 k-points): 30 s on 16 vCPUs (Intel Xeon).", "r²SCAN+SOC single point with band energies (7 atoms, 60 k-points, with a search for the band edges over many further k-points): 20 s on 16 vCPUs (Intel Xeon).", "r²SCAN+SOC single point with independent-particle optics (7 atoms, 135 k-points, 1,080-point k-mesh for the optics, 196 bands): 5.3 min on 16 vCPUs (AMD EPYC).", "r²SCAN single point with independent-particle optics (7 atoms, 135 k-points, 1,080-point k-mesh for the optics, 98 bands): 58 s on 16 vCPUs (Intel Xeon).", "r²SCAN single point with independent-particle optics (7 atoms, 120 k-points, 60-point k-mesh for the optics, 98 bands, k·p interpolation between the k-points): 32 s on 4 vCPUs (AMD EPYC).", "Together these used 2.0 vCPU-hours."]}}